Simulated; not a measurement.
{"formula": "Y6IrCu2", "space_group": "Immm", "property": "relaxed structure and formation energy", "method": {"name": "r²SCAN", "program": "dft", "known_error": "On alloys and other crystals with few anions or none in our tests, it missed measured formation enthalpies by 0.05 eV per atom and volumes by 1.5% on average. Its competing phases and elements may have used any of our builds. Put on one zero, their energies agreed within 0.13 meV per atom in nine of ten, but about one magnetic run in fifty ended in another state."}, "notes": ["A learned potential took the relaxation's first steps, and DFT finished it. No distortion of lower symmetry was looked for, except any that an order of spins or orbitals brings, so the crystal may be unstable against one.", "The values with spin–orbit coupling rest on a further run, with no atom moved. All the others leave it out.", "The hull is built from a list of measured and predicted phases of these elements, in the same method. Most of those were relaxed by a learned potential and then loosely by DFT, which in a few left the potential's cell as it was.", "In our tests the cohesive energies of 22 transition metals missed by 0.4 eV per atom on average, and a compound carries its elements' errors in proportion.", "The states at the Fermi level are averaged over about 0.1 eV.", "A label such as Y1 counts that element's sites, in the structure's order.", "The formation energy is relative to hcp Y (ferromagnetic in r²SCAN, unlike the real metal; the moments lower that metal by about 40 meV per Y atom), fcc Ir and fcc Cu.", "Our list of phases has no other structure of this formula, so none was compared."], "values": {"formation_energy_eV_per_atom": -0.321, "energy_above_hull_meV_per_atom": 53, "cohesive_energy_eV_per_atom": 4.72, "band_gap_eV": 0.0, "states_at_fermi_level_per_eV_per_atom": 0.83, "unenhanced_sommerfeld_coefficient_mJ_per_K2_per_mol_of_atoms": 1.96, "density_g_per_cm3": 6.43, "volume_Å3_per_atom": 24.49, "magnetic_order": "none", "formation_energy_with_spin_orbit_eV_per_atom": -0.318, "band_gap_with_spin_orbit_eV": 0.0, "states_at_fermi_level_with_spin_orbit_per_eV_per_atom": 0.83, "dimensions_of_bonding": 3, "is_polar": false, "nearest_neighbours_Å": {"Cu–Cu": 2.26, "Y–Cu": 2.79, "Y–Ir": 2.87}, "neighbours": {"Y1": "1 Ir at 2.98 Å, 3 Cu (1 at 2.99 and 2 at 3.11 Å) and 9 Y at 3.36 to 3.57 Å", "Y2": "3 Cu (1 at 2.79 and 2 at 2.91 Å), 7 Y (1 at 3.23, 2 at 3.42 and 4 at 3.57 Å) and 1 Ir at 3.29 Å", "Y3": "2 Ir at 2.87 and 3.04 Å, 2 Cu at 2.96 and 3.27 Å and 7 Y at 3.42 to 3.55 Å", "Ir1": "8 Y (4 at 2.98 and 4 at 3.04 Å) and 2 Cu at 3.38 Å", "Ir2": "8 Y (4 at 2.87 and 4 at 3.29 Å)", "Cu1": "1 Cu at 2.26 Å and 8 Y (2 at 2.79, 4 at 3.11 and 2 at 3.27 Å)", "Cu2": "1 Cu at 2.89 Å, 8 Y (4 at 2.91, 2 at 2.96 and 2 at 2.99 Å) and 1 Ir at 3.38 Å"}, "lowest_mixture_of_other_formulas": [{"formula": "YCu", "space_group": "Pnma", "share_of_atoms": 0.444, "formation_energy_eV_per_atom": -0.242, "structure_is_from": "the Materials Project"}, {"formula": "Y5Ir2", "space_group": "C2/c", "share_of_atoms": 0.389, "formation_energy_eV_per_atom": -0.685, "structure_is_from": "the Materials Project"}, {"formula": "Y", "share_of_atoms": 0.167}], "energy_above_that_mixture_meV_per_atom": 53}, "structure": {"cell": {"a": 9.483, "b": 9.657, "c": 9.626}, "sites": [["Y", "8l", 0, 0.1742, 0.2553], ["Y", "8m", 0.3295, 0, 0.2978], ["Y", "8n", 0.2613, 0.1821, 0], ["Ir", "2a", 0, 0, 0], ["Ir", "2b", 0, 0.5, 0.5], ["Cu", "4f", 0.3806, 0.5, 0], ["Cu", "4g", 0, 0.3505, 0]], "relaxed_in": "r²SCAN", "before_relaxation": {"source": "a calculated one from the Alexandria database", "space_group": "Immm", "cell": {"a": 9.547, "b": 9.62, "c": 9.669}, "sites": [["Y", "8l", 0, 0.1746, 0.2564], ["Y", "8m", 0.3285, 0, 0.2946], ["Y", "8n", 0.26, 0.1833, 0], ["Ir", "2a", 0, 0, 0], ["Ir", "2b", 0, 0.5, 0.5], ["Cu", "4f", 0.3788, 0.5, 0], ["Cu", "4g", 0, 0.3527, 0]]}}, "notes_on_the_results": {"notes": ["No lower state came from starting with parallel or opposed spins."]}, "run_times": {"relaxation_and_ground_state": ["The learned potential PET-MAD, first guess at the structure, which DFT may not use (18 atoms): 11 s on 4 vCPUs (AMD EPYC).", "r²SCAN single point, 2 runs (18 atoms): 27 s (72 k-points, light settings) and 2.0 min (3×3×3 k-mesh, spin-polarised) on 4 vCPUs (Intel Xeon).", "r²SCAN single point, 18 runs (18 atoms): from 8 s to 55 s (both of those: 72 k-points, spin-polarised, light settings) on 16 vCPUs, summing to 8.7 min.", "r²SCAN relaxation (18 atoms, 96 k-points, 5 steps): 36 s on 16 vCPUs (Intel Xeon).", "r²SCAN single point with band energies (18 atoms, 96 k-points, bands at 107 k-points): 61 s on 16 vCPUs (Intel Xeon).", "r²SCAN single point with density of states (18 atoms, 45 k-points, 360-point k-mesh for the density of states): 21 s on 16 vCPUs (Intel Xeon).", "r²SCAN+SOC single point with density of states (18 atoms, 45 k-points, 360-point k-mesh for the density of states): 52 s on 16 vCPUs (Intel Xeon).", "Together these used 3.3 vCPU-hours."]}}